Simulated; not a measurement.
{"formula": "Cs3InCl4", "space_group": "Cmcm", "property": "refractive index and optical absorption", "method": {"name": "r²SCAN+rVV10 by independent particles, moved to HSE06's gap, without excitons, local fields, phonons or spin–orbit coupling", "program": "dft", "known_error": "In our tests on 54 crystals with direct gaps over 1.2 eV, it missed the refractive index measured below the gap by 3% on average, while Abbe numbers were about a quarter too high, and absorption near the edge was often only half the measured."}, "notes": ["The onsets share the error of HSE06's gap. In our tests on 31 oxides and halides of Zn, Cd, Ga, In, Ge, Sn or Sb, HSE06's gap was nearly always narrower than the measured one, by 0.55 eV on average.", "Coordinates of k are in the reciprocal axes of the conventional cell.", "The remaining notes are on the crystal's structure and ground state.", "The gap of a halide in r²SCAN+rVV10 is typically 25 to 35% too narrow, by our tests."], "caution": "The crystal's structure or ground state is in some doubt; see the notes after the results.", "values": {"refractive_index_at_long_wavelengths": 1.83, "electronic_permittivity": 3.34, "refractive_index_at_589_nm": 1.88, "refractive_index_at_589_nm_by_polarisation": {"along a": 1.9, "along b": 1.86, "along c": 1.88}, "birefringence_at_long_wavelengths": 0.034, "birefringence_at_589_nm": 0.039, "abbe_number": 21, "onset_of_direct_absorption_at_1_per_μm_eV": 4.19, "onset_above_band_gap_eV": 0.24, "onset_of_direct_absorption_at_10_per_μm_eV": 4.27, "direct_absorption_at_589_nm_per_μm": 0, "efficiency_of_an_ideal_solar_cell_0.5_μm_thick_by_direct_absorption_percent": 0.0}, "structure": {"cell": {"a": 11.36, "b": 8.285, "c": 11.431}, "sites": [["Cs", "4c", 0, 0.0752, 0.25], ["Cs", "8e", 0.2635, 0, 0], ["In", "4c", 0, 0.5941, 0.25], ["Cl", "8f", 0, 0.2346, 0.527], ["Cl", "8g", 0.2276, 0.7592, 0.25]], "relaxed_in": "r²SCAN+rVV10", "starting_structure": "a calculated one from the Alexandria database"}, "ground_state": {"method": "r²SCAN+rVV10", "program": "dft", "energy_above_hull_meV_per_atom": 34, "magnetic_order": "none"}, "notes_on_the_results": {"notes": ["Every transition is moved up by 0.50 eV, which makes the least direct gap 4.19 eV, as in HSE06. The band gap in HSE06 is 3.95 eV, and without phonons nothing is absorbed between the two.", "The transition across r²SCAN+rVV10's least direct gap, at a point near k = (0, 0.75, 0), is weak: its Kane energy 2|p|²/m is 0.57 eV, as a mean over polarisations (0.00 along a, 1.7 along b and 0.00 along c). The first transition at that point whose mean Kane energy is 1 eV or more lies 0.46 eV higher. But absorption is strong just above that gap, so the transition across the least direct gap doesn't describe the edge.", "Some polarisation reaches 1 per μm at 4.19 eV, and at 4.42 eV all of them do, a spread of 0.23 eV. By axis, it is first reached at 4.20 eV along a, 4.19 eV along b and 4.42 eV along c.", "Up to 11 eV, the mean ε₂, smoothed by 0.1 eV, has peaks of 3.0 at 4.6 eV, 4.2 at 5.1 eV, 2.7 at 7.0 eV and 3.4 at 9.1 eV.", "The remaining notes are on the crystal's structure and ground state.", "The crystal's relaxation moved far from the starting structure."]}, "run_times": {"this_property": ["HSE06 single point with band energies (16 atoms, 16 k-points, bands at 5 k-points): 24 s on 16 vCPUs (Intel Xeon).", "r²SCAN+rVV10 single point with independent-particle optics (16 atoms, 32 k-points, 161 bands, k·p interpolation between the k-points): 3.8 min on 4 vCPUs (Intel Xeon).", "r²SCAN+rVV10 single point with independent-particle optics (16 atoms, 32 k-points, 1 k-point for the optics, 44 empty bands): 90 s on 4 vCPUs (Intel Xeon).", "Together these used 28 vCPU-minutes."]}}